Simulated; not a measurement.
{"formula": "Zr5Si3Sb", "space_group": "P6_3/mcm", "property": "Mössbauer parameters", "of": {"nucleus": "121Sb"}, "method": {"name": "r²SCAN", "program": "dft", "known_error": "In our tests its isomer shifts missed 16 measured ones by 0.5 mm/s on average, and its quadrupole couplings missed 83 measured ones of various elements, three of them Sb's, by 10% in the median."}, "notes": ["The parameters are for atoms at rest. Velocities are for the γ ray of 37.13 keV. The coupling is eQVzz, for the ground level's tabulated quadrupole moment Q of −543 mb (Stone, IAEA, INDC(NDS)-0833, 2021).", "The isomer shift is against InSb, from the density at the nucleus by a straight line that is fitted to the measured shifts of 16 sites. In our tests that line put InSb itself at +0.47 mm/s, and not at zero. How well it ranks similar crystals hasn't been tested.", "Spin–orbit coupling is left out, which can move the gradients at and beside Sb. In our tests it moved some heavy elements' by next to nothing, and Bi's in Bi₂Se₃ by over half."], "caution": "The crystal's structure or ground state is in some doubt; see the notes after the results.", "values": {"sites": {"Sb": {"isomer_shift_mm_per_s": 0.77, "quadrupole_coupling_mm_per_s": -12.02, "Vzz_1e21_V_per_m2": 27.4, "asymmetry": 0, "Vzz_axis": "along c (towards a neighbouring Sb)"}}}, "structure": {"cell": {"a": 8.38, "c": 5.785}, "sites": [["Zr", "4d", "1/3", "2/3", 0], ["Zr", "6g", 0.2892, 0, 0.25], ["Si", "6g", 0.611, 0, 0.25], ["Sb", "2b", 0, 0, 0]], "relaxed_in": "r²SCAN", "starting_structure": "a guess, made by putting other elements into a known structure and scaling its cell"}, "ground_state": {"method": "r²SCAN", "program": "dft", "energy_above_hull_meV_per_atom": 214, "magnetic_order": "none"}, "notes_on_the_results": {"notes": ["By Löwdin's projections, Sb's valence shell holds 1.46 s and 3.50 p electrons, of which the p orbital along the axis of Vzz holds 1.01 electrons, and the two across it 1.24 each on average. These counts move charge from anions to cations, so they compare only between sites with like neighbours, and to about 0.03 electron. In our tests such counts followed large changes of a gradient, but not always those of about 10%. In a few test crystals an s electron was worth about −19 mm/s of shift, and a p electron +1.", "The remaining notes are on the crystal's structure and ground state.", "The crystal's relaxation moved far from the starting structure."]}, "run_times": {"this_property": ["r²SCAN single point with electric field gradients (18 atoms, 704 k-points): 13 s on 16 vCPUs (AMD EPYC).", "r²SCAN single point with electric field gradients (18 atoms, 324 k-points): 29 s on 4 vCPUs (AMD EPYC).", "r²SCAN single point (18 atoms, 324 k-points): 45 s on 4 vCPUs (AMD EPYC).", "Together these used 8.4 vCPU-minutes."]}}